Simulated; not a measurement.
{"formula": "NaCuPdF6", "space_group": "P4_2nm", "property": "band gap", "method": {"name": "HSE06, without phonons or spin–orbit coupling", "program": "dft", "known_error": "In our tests HSE06 and r²SCAN disagreed on which magnets are half-metals, as on Co₂MnSi and Co₂FeSi, and we have no test of one spin's gap against measurement."}, "notes": ["HSE06 exaggerates a metal's splitting of the spins, and can make a half-metal of one that really has no such gap, or no moments.", "The calculation keeps the crystal's symmetry, so it could miss a gap that needs orbitals or charges to order, or atoms to pair.", "Spin–orbit coupling, which is left out, can open a gap in a partly filled 4d or 5d shell.", "The remaining notes are on the crystal's structure and ground state.", "Without a U, r²SCAN can turn an insulating oxide or halide with moments into a metal.", "r²SCAN can give a metal moments that are too large, or that the real one lacks, and can choose the wrong order."], "caution": "The crystal's structure or ground state is in some doubt; see the notes after the results.", "structure": {"cell": {"a": 4.857, "c": 9.571}, "sites": [["Na", "2a", 0, 0, 0], ["Cu", "2a", 0, 0, 0.3302], ["Pd", "2a", 0, 0, 0.6677], ["F", "4c", 0.18, 0.18, 0.4955], ["F", "4c", 0.1995, 0.1995, 0.185], ["F", "4c", 0.2105, 0.2105, 0.8201]], "relaxed_in": "r²SCAN", "starting_structure": "a calculated one from the Alexandria database"}, "values": {"band_gap_eV": 0.0, "gap_of_one_spin_eV": 3.24}, "ground_state": {"method": "r²SCAN", "program": "dft", "energy_above_hull_meV_per_atom": 29, "band_gap_eV": 0.0, "magnetic_order": "ferrimagnetic"}, "notes_on_the_results": {"notes": ["The valence and conduction bands overlap, by at least 0.07 eV.", "It is a half-metal in HSE06: the spin of the positive moments has a gap of 3.24 eV, with the Fermi level about 1.7 eV above the gap's lower edge.", "In r²SCAN it is a half-metal too.", "The remaining notes are on the crystal's structure and ground state.", "A distortion to a lower symmetry strains the crystal by up to 0.6% and shifts atoms by up to 0.09 Å, which is averaged out in the structure that is given."]}, "run_times": {"this_property": ["HSE06 single point with band energies, 2 runs (18 atoms, 64 k-points, bands at 6 k-points, spin-polarised): 1.7 to 3.0 min each on 16 vCPUs (Intel Xeon).", "PBEsol+U single point, 6 runs (18 atoms, 16 k-points, spin-polarised): 11 to 15 s each on 4 vCPUs (Intel Xeon), summing to 81 s.", "PBEsol+U search for the lowest filling of the orbitals (18 atoms, 16 k-points, spin-polarised, light settings): 47 s on 4 vCPUs (Intel Xeon).", "Together these used 83 vCPU-minutes."]}}